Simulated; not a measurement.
{"formula": "C20H28CuNa2O26", "space_group": "C2/m", "property": "Bader charges", "method": {"name": "r²SCAN+rVV10, with Bader's analysis of the density", "program": "our DFT code", "known_error": "In our tests on over 100 crystals, our DFT code's and VASP's mean charges of an element differed by 0.01 e in the median, and by about 0.3 e at most, in perchlorates, where our DFT code's match a calculation with all the electrons."}, "notes": ["Sites are numbered by element in the order of the structure's list, and are given only where an element's atoms differ by 0.05 e or more.", "A Bader charge is not an oxidation state: in a salt it's usually smaller, and in an alloy it also counts how the atoms share the space.", "Our own script averages the atoms' charges, and gives any maximum of the density on a bond between two like atoms of a non-metal or metalloid to those atoms.", "The remaining notes are on the crystal's structure and ground state.", "r²SCAN binds monovalent Cu in oxides too weakly against divalent Cu and the metal, by about 0.1 eV for each Cu atom in our test against measurement. So it makes Cu₂O unstable against CuO and Cu, though the real one is stable.", "Without a U, the gap in r²SCAN+rVV10 of a compound with moments on an open d shell can be several times too narrow.", "r²SCAN+rVV10 can choose the wrong magnetic order, or give one to a crystal that really has none."], "caution": "The crystal's structure or ground state is in some doubt; see the notes after the results.", "structure": {"cell": {"a": 7, "b": 20.275, "c": 10.28, "beta": 103.08}, "sites": [["Na", "4i", 0.3178, 0, 0.3288], ["Cu", "2a", 0, 0, 0], ["H", "4h", 0, 0.1271, 0.5], ["H", "4h", 0, 0.3671, 0.5], ["H", "8j", 0.0741, 0.3757, 0.0683], ["H", "8j", 0.0811, 0.1262, 0.0664], ["H", "8j", 0.0945, 0.0386, 0.7604], ["H", "8j", 0.1452, 0.4611, 0.949], ["H", "8j", 0.1915, 0.2481, 0.1625], ["H", "8j", 0.2214, 0.4618, 0.3985], ["C", "4h", 0, 0.1804, 0.5], ["C", "4h", 0, 0.3139, 0.5], ["C", "8j", 0.1052, 0.718, 0.6137], ["C", "8j", 0.1067, 0.2123, 0.6132], ["C", "8j", 0.2058, 0.3294, 0.7214], ["C", "8j", 0.2134, 0.1657, 0.7208], ["O", "4g", 0, 0.0974, 0], ["O", "4g", 0, 0.4057, 0], ["O", "4i", 0.0218, 0, 0.7789], ["O", "4i", 0.2861, 0, 0.0778], ["O", "4i", 0.3312, 0, 0.5643], ["O", "8j", 0.1935, 0.1937, 0.1655], ["O", "8j", 0.1901, 0.3111, 0.1682], ["O", "8j", 0.1929, 0.3888, 0.7013], ["O", "8j", 0.2046, 0.1056, 0.6972]], "relaxed_in": "r²SCAN+rVV10", "starting_structure": "a measured one from the Crystallography Open Database"}, "values": {"mean_charges_e": {"Na": 0.9, "Cu": 1.35, "H": 0.57, "C": 0.68, "O": -1.26}, "charges_of_unlike_sites_e": {"H1": 0.14, "H2": 0.14, "H3": 0.64, "H4": 0.65, "H5": 0.63, "H6": 0.65, "H7": 0.67, "H8": 0.63, "C1": -0.01, "C2": -0.01, "C3": -0.03, "C4": -0.03, "C5": 1.72, "C6": 1.74}, "mean_basin_volumes_Å3": {"Na": 8.5, "Cu": 9.1, "H": 2.2, "C": 7.5, "O": 17.5}}, "ground_state": {"method": "r²SCAN+rVV10", "program": "our DFT code", "energy_above_hull_meV_per_atom": 95, "magnetic_order": "ferromagnetic", "kind_of_order_is_decided_in_this_method": false}, "notes_on_the_results": {"notes": ["The basins leave out 2% of the cell, where the density is under 0.001 electrons per bohr³.", "The remaining notes are on the crystal's structure and ground state.", "Its volume ends 6% smaller than in the measured structure from which it began. The calculation leaves out thermal and zero-point expansion.", "The magnetic order is undecided, since the lowest states are too close to rank with confidence."]}, "run_times": {"this_property": ["Our DFT code, r²SCAN+rVV10 single point with Bader charges (77 atoms, 80 k-points, spin-polarised): 2.1 min on 16 vCPUs (AMD EPYC)."]}}